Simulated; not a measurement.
{"formula": "AgSbSe2", "space_group": "I4_1/amd", "property": "plasma frequency and Fermi velocity", "method": {"name": "r²SCAN", "program": "The DFT code and BoltzTraP2 26.3.1", "known_error": "In our tests on 28 metals, its plasma frequencies missed the measured ones by 13% in the median and were mostly too high, most of all in the magnets Fe and FeSn, at 1.7 and 2.6 times the measured."}, "notes": ["BoltzTraP2 interpolated the bands from 15025 irreducible k-points. The sums over the Fermi surface are at 300 K, without spin–orbit coupling. The plasma frequency is Drude's, unscreened. All electrons are taken to have one mean free path λ, which isn't calculated. Correlations that make electrons heavier are left out.", "The remaining notes are on the crystal's structure and ground state.", "r²SCAN puts Cu's and Ag's filled d levels too high, so such a compound's gap is typically 0.6 to 1.1 eV too narrow, and can close."], "caution": "The crystal's structure or ground state is in some doubt; see the notes after the results.", "values": {"plasma_frequency_eV": 1.96, "rms_fermi_velocity_1e5_m_per_s": 5.63, "resistivity_times_mean_free_path_1e-16_ohm_m2": 79.0, "lowest_plasma_frequency_eV": 0.72, "highest_plasma_frequency_eV": 2.34, "resistivity_times_mean_free_path_along_best_axis_1e-16_ohm_m2": 56.4, "resistivity_times_mean_free_path_along_worst_axis_1e-16_ohm_m2": 397}, "structure": {"origin_choice": 2, "cell": {"a": 5.702, "c": 11.688}, "sites": [["Ag", "4a", 0, 0.75, 0.125], ["Sb", "4b", 0, 0.25, 0.375], ["Se", "8e", 0, 0.25, 0.1291]], "relaxed_in": "r²SCAN", "starting_structure": "a calculated one from the Materials Project"}, "ground_state": {"method": "r²SCAN", "program": "dft", "energy_above_hull_meV_per_atom": 47, "magnetic_order": "none"}, "notes_on_the_results": {"notes": ["The plasma frequency is 2.34 eV in the ab plane and 0.72 along c, with a root mean square of 1.96. On their own k-mesh, these sums have 0.11 states per eV and atom at the Fermi level.", "The resistivity times λ is 56.4 × 10⁻¹⁶ Ω m² in the ab plane and 397 along c, with a harmonic mean of 79.0.", "The remaining notes are on the crystal's structure and ground state.", "The crystal lies 47 meV per atom above another structure of this formula, one built by analogy in space group C2/c."]}, "run_times": {"this_property": ["r²SCAN single point with band energies, 2 runs (8 atoms, 147 k-points): 10 s (bands at 46 k-points) and 17 s (bands at 105 k-points) on 4 vCPUs (AMD EPYC).", "r²SCAN single point with band energies, 24 runs (8 atoms, 147 k-points): from 12 s (bands at 278 k-points) to 37 s (bands at 1,503 k-points) on 16 vCPUs (AMD EPYC), summing to 9.9 min.", "BoltzTraP2, band interpolation and Boltzmann transport, 5 runs (8 atoms): from 5 s (4 bands, 46 irreducible k-points) to 33 s (7 bands, 1,881 irreducible k-points) on 4 vCPUs (AMD EPYC), summing to 64 s.", "BoltzTraP2, band interpolation and Boltzmann transport, 2 runs (8 atoms, 7 bands): 2.4 min (5,169 irreducible k-points) and 22 min (15,025 irreducible k-points) on 32 vCPUs.", "Together these used 16 vCPU-hours."]}}